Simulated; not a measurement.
{"formula": "Mg2Si", "space_group": "Fm-3m", "property": "the band gap in LAK, TASK, mTASK or HLE17, semilocal stand-ins for a hybrid", "method": {"name": "a meta-GGA made for gaps, starting from the crystal as relaxed in r²SCAN", "program": "VASP 6.6.1", "settings": {"functional": "LAK"}, "run_in": "LAK", "in_general": "Each meta-GGA is self-consistent on the ground state's structure and magnetic order, without spin–orbit coupling. In our tests against measured gaps, mean errors for s–p semiconductors and wide-gap insulators were: TASK +0.1 and −0.5 eV, mTASK +0.4 and +0.5, LAK −0.2 and −2.4, HLE17 −0.3 and −1.7, and r²SCAN −0.6 and −2.5. All were low for oxides with empty d shells, and TASK averaged −0.7 in oxides and fluorides. VASP gives the levels, and our own scripts find the band edges. Any check in GPAW calls Libxc through a wrapper of our own for LAK and HLE17, and makes some of its PAW files afresh."}, "values": {"band_gap_in_LAK_in_eV": 0.86, "excess_of_the_least_direct_gap_over_the_band_gap_in_LAK_in_eV": 1.93}, "structure": {"cell": {"a": 6.338}, "sites": [["Mg", "8c", 0.25, 0.25, 0.25], ["Si", "4a", 0, 0, 0]], "relaxed_in": "r²SCAN", "starting_structure": "a measured one from the Crystallography Open Database"}, "notes_on_the_results": {"notes": ["Band gap in LAK, by VASP, on the structure that r²SCAN gave: 0.86 eV, indirect, from Γ to X. The least direct gap is 2.79 eV, at L.", "Band gap in r²SCAN itself, by our DFT code in the ground state: 0.44 eV, indirect, from Γ to X."]}, "run_times": {"this_calculation": ["VASP, LAK ground state and band-edge search (3 atoms, 7×7×7 k-mesh): 52 s on 16 vCPUs (AMD EPYC)."]}}